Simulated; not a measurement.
{"formula": "Mg4AgAu", "space_group": "C2/m", "property": "plasma frequency and Fermi velocity", "method": {"name": "r²SCAN", "program": "The DFT code and BoltzTraP2 26.3.1", "known_error": "In our tests on 28 metals, its plasma frequencies missed the measured ones by 13% in the median and were mostly too high, most of all in the magnets Fe and FeSn, at 1.7 and 2.6 times the measured."}, "notes": ["BoltzTraP2 interpolated the bands from 1418 irreducible k-points. The sums over the Fermi surface are at 300 K, without spin–orbit coupling. The plasma frequency is Drude's, unscreened. All electrons are taken to have one mean free path λ, which isn't calculated. Correlations that make electrons heavier are left out."], "structure": {"cell": {"a": 10.298, "b": 3.474, "c": 6.728, "beta": 109}, "sites": [["Mg", "4i", 0.3456, 0, 0.1776], ["Mg", "4i", 0.3485, 0, 0.6693], ["Ag", "2a", 0, 0, 0], ["Au", "2c", 0, 0, 0.5]], "relaxed_in": "r²SCAN", "starting_structure": "a calculated one from the Alexandria database"}, "values": {"plasma_frequency_eV": 6.89, "rms_fermi_velocity_1e5_m_per_s": 11.4, "resistivity_times_mean_free_path_1e-16_ohm_m2": 12.4, "lowest_plasma_frequency_eV": 5.88, "highest_plasma_frequency_eV": 7.52, "resistivity_times_mean_free_path_along_best_axis_1e-16_ohm_m2": 10.7, "resistivity_times_mean_free_path_along_worst_axis_1e-16_ohm_m2": 16.1}, "ground_state": {"method": "r²SCAN", "program": "dft", "energy_above_hull_meV_per_atom": 62, "magnetic_order": "none"}, "notes_on_the_results": {"notes": ["The plasma frequency is 7.52 eV along c, 7.15 along b and 5.88 normal to the bc plane, with a root mean square of 6.89. On their own k-mesh, these sums have 0.27 states per eV and atom at the Fermi level.", "The resistivity times λ is 10.7 × 10⁻¹⁶ Ω m² along c, 11.5 along b and 16.1 normal to the bc plane, with a harmonic mean of 12.4."]}, "run_times": {"this_property": ["r²SCAN single point with band energies, 5 runs (6 atoms, 480 k-points): from 5 s (bands at 218 k-points) to 15 s (bands at 1,418 k-points) on 16 vCPUs (AMD EPYC), summing to 51 s.", "BoltzTraP2, band interpolation and Boltzmann transport, 3 runs (6 atoms, 4 bands): from 8 s (218 irreducible k-points) to 16 s (1,418 irreducible k-points) on 4 vCPUs (AMD EPYC), summing to 33 s.", "Together these used 16 vCPU-minutes."]}}